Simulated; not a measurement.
{"material": "Al0.67Sc0.33N with La on 16.7% of the cation sites, as a (0001) film at -2% biaxial strain", "series": ["Wurtzites with 8 La on cation sites, in a cell of 48 formula units, as a film at -2% strain: the host changes", "Al0.67Sc0.33N with 8 X on cation sites, in a cell of 48 formula units, as a film at -2% strain: the element X changes", "Al0.67Sc0.33N with n La on cation sites, in a cell of 48 formula units, as a film at -2% strain: the number n changes", "Al0.67Sc0.33N with 8 La on cation sites, in a cell of 48 formula units, as a film: the strain changes"], "method": "Plane-wave PAW DFT in our DFT code, with static nuclei, in a neutral periodic cell of 48 formula units, Al24Sc16La8N48. Structures were searched with the learned potential PET-MAD, which also proposed the steps, and relaxed on r²SCAN+rVV10's forces at the k-point (¼, ¼, ¼). Values in r²SCAN, PBEsol and LDA are each relaxed again in that functional, on its own lattice, and HSE06's are single points on the r²SCAN+rVV10 structures. Energies, gaps and charges are taken on four k-points that include Γ, after a search for lower electronic states, which also tries spin in the main method, and in the others if the gap is narrow. A gap is between the last filled and the first empty level there, a defect's included. The smooth cutoff is centred at 570 eV, or 510 eV in HSE06. The film is a bulk cell with no surfaces, whose plane is held at this strain from the same composition's stress-free wurtzite phase (positive is tensile). Its height is free. The cations are in one fixed quasi-random arrangement. Coordinations are Hoppe's effective ones, with their weighted bond lengths. The layered structure is the wurtzite's own cell, relaxed with each column's mean buckling held at zero, so it needn't be a minimum. Two cells' levels are lined up by the mean electrostatic potential at their N atoms. There is no vibrational, surface or interface energy.", "known_errors": ["The checks against measurements give mean differences, for r²SCAN+rVV10 unless another method is named. Our marks were set beforehand. A value's is in brackets, and changes between compositions or stresses have to be within 50% of their size, with 80% going the right way.", "The lattice constant a, against AlScN and GaScN films: 0.8% off on 13 values (mark 1%); the changes are 31% off; 9 of 9 go the right way. This met our marks.", "The ratio c/a, against AlScN, AlBN, GaScN and ZnMgO films: 0.9% off on 20 values (mark 1.5%); the changes are 33% off; 12 of 12 go the right way. This met our marks.", "The HSE06 gap, against AlScN, AlBN, AlYN and ZnMgO films: 12% off on 13 values (mark 10%); the changes are 39% off; 7 of 8 go the right way. This missed our marks.", "The dopant's share past which rock salt is lower than wurtzite, against where it first appears in films: 33% off on 4 values (mark 25%). This missed our marks. It's 49% against 35 to 40% in AlScN, 37% against 58% in ZnMgO, and 19% against 30% in AlCrN.", "Other dopants weren't checked, nor the effects of vacancies or strain.", "VASP's r²SCAN+rVV10 differs by 1% on 7 energies (of 339 meV per formula unit on average).", "In undoped crystals, on 33 energies (of 350 meV per formula unit on average), the differences from the RPA are 3% for r²SCAN+rVV10, 5% for r²SCAN, 9% for PBEsol, 6% for LDA and 4% for HSE06.", "A doped cell's stress-free phases are searched twice, the second time harder. So a lower form may remain.", "Another quasi-random arrangement of the dopants changed 36 energies between phases by 5% on average, and 27 meV per formula unit at most."], "doubts": ["Some of these results are doubtful; see the notes after them."], "energy_over_the_wurtzite_phase_meV_per_formula_unit": {"layered hexagonal (held flat)": {"r²SCAN+rVV10": 336.0, "r²SCAN": 336.6, "HSE06": 339.0, "methods_agree_on_the_sign": "yes among these, but there is no value in PBEsol and LDA"}}, "lowest_of_these": {"r²SCAN+rVV10": "wurtzite", "r²SCAN": "wurtzite", "PBEsol": "wurtzite", "LDA": "wurtzite", "HSE06": "wurtzite"}, "changes": {"from": "Al0.67Sc0.33N with La on 16.7% of the cation sites, as a (0001) film at 0% biaxial strain", "the layered hexagonal (held flat) phase's energy over the wurtzite phase's, in meV per formula unit": {"r²SCAN+rVV10": 82.8, "r²SCAN": 79.7, "HSE06": 83.8, "methods_agree_on_the_sign": "yes among these, but there is no value in PBEsol and LDA", "note": "The other case's record lists a doubt on this."}, "the wurtzite phase's gap, in eV": {"r²SCAN+rVV10": 0.05, "r²SCAN": 0.05, "PBEsol": 0.03, "LDA": 0.02, "HSE06": 0.07, "methods_agree_on_the_sign": "too close to tell"}, "the wurtzite phase's last filled and first empty levels, in eV": {"HSE06": [0.02, 0.09]}}, "phases": {"wurtzite": {"search": "PET-MAD relaxed 25 starts, of which 25 kept this phase, and r²SCAN+rVV10 refined 2.", "r²SCAN+rVV10": {"a_A": 3.348, "c_A": 5.276, "c_over_a": 1.576, "mean_u": 0.3899, "least_and_most_buckling_of_a_column_A": [0.26, 0.8], "volume_per_cation_site_A3": 25.62, "by_element": {"Al": {"coordination": 3.9, "bond_A": 1.911, "bader_charge_e": 2.48}, "Sc": {"coordination": 4.0, "bond_A": 2.098, "bader_charge_e": 1.87}, "La": {"coordination": 4.1, "bond_A": 2.367, "bader_charge_e": 1.8}, "N": {"coordination": 3.4, "bond_A": 1.977, "bader_charge_e": -2.16}}, "mean_stress_in_the_plane_GPa": -4.2}, "r²SCAN": {"a_A": 3.354, "c_A": 5.29}, "PBEsol": {"a_A": 3.351, "c_A": 5.267}, "LDA": {"a_A": 3.324, "c_A": 5.206}, "gap_eV": {"r²SCAN+rVV10": 2.53, "r²SCAN": 2.55, "PBEsol": 2.13, "LDA": 2.14, "HSE06": 3.31}}, "layered hexagonal (held flat)": {"r²SCAN+rVV10": {"a_A": 3.348, "c_A": 5.02, "c_over_a": 1.499, "mean_u": 0.5, "least_and_most_buckling_of_a_column_A": [0.0, 0.0], "volume_per_cation_site_A3": 24.37, "by_element": {"Al": {"coordination": 3.5, "bond_A": 1.855, "bader_charge_e": 2.48}, "Sc": {"coordination": 4.1, "bond_A": 2.078, "bader_charge_e": 1.86}, "La": {"coordination": 3.7, "bond_A": 2.313, "bader_charge_e": 1.76}, "N": {"coordination": 3.0, "bond_A": 1.925, "bader_charge_e": -2.15}}, "mean_stress_in_the_plane_GPa": -18.0}, "r²SCAN": {"a_A": 3.354, "c_A": 5.143}, "gap_eV": {"r²SCAN+rVV10": 1.84, "r²SCAN": 2.06, "HSE06": 2.54}, "last_filled_and_first_empty_levels'_shifts_from_the_wurtzite_phase_eV": {"HSE06": [0.32, -0.45]}}}, "r²SCAN+rVV10_structure_of_the_wurtzite_phase": {"cell_A": [[10.045, 0.0, 0.0], [0.0, 11.599, 0.0], [0.0, 0.0, 10.553]], "fractional_positions": {"Al": "0.0038 0.0071 0.0041; 0.1684 0.2368 0.0182; 0.9918 0.1511 0.2425; 0.9930 0.9983 0.4929; 0.9978 0.1435 0.7498; 0.1661 0.9323 0.2480; 0.0216 0.5102 0.5142; 0.9995 0.6761 0.7736; 0.1572 0.9237 0.7567; 0.3475 0.1638 0.2500; 0.5009 0.4045 0.2707; 0.5141 0.2491 0.4890; 0.3571 0.5036 0.0109; 0.4936 0.7543 0.0143; 0.4999 0.9295 0.2501; 0.4782 0.7603 0.4945; 0.4955 0.9143 0.7570; 0.8491 0.2364 0.9973; 0.6710 0.1762 0.2403; 0.8421 0.2345 0.4994; 0.6731 0.1533 0.7564; 0.8318 0.9304 0.2470; 0.6341 0.5035 0.4591; 0.8383 0.9215 0.7726", "Sc": "0.1836 0.4167 0.2209; 0.0096 0.4900 0.0034; 0.1746 0.7596 0.9830; 0.1442 0.7691 0.5211; 0.3286 0.9966 0.0029; 0.4914 0.2538 0.9868; 0.3322 0.9940 0.4882; 0.3333 0.1524 0.7421; 0.5059 0.4062 0.7051; 0.3377 0.6885 0.2489; 0.3382 0.5249 0.4805; 0.3297 0.6801 0.7415; 0.6652 0.0047 0.9907; 0.8531 0.3883 0.2887; 0.8321 0.7620 0.9937; 0.6501 0.6775 0.2317", "La": "0.1580 0.2555 0.4725; 0.1898 0.4100 0.7733; 0.0022 0.6769 0.2519; 0.6675 0.0212 0.5007; 0.8420 0.3994 0.7172; 0.6772 0.4624 0.0415; 0.7948 0.7470 0.5263; 0.6335 0.6489 0.7790", "N": "0.0011 0.9991 0.1842; 0.1680 0.2279 0.2051; 0.9705 0.1446 0.4208; 0.1682 0.4536 0.4212; 0.9954 0.9879 0.6855; 0.1514 0.2213 0.6941; 0.0086 0.1636 0.9411; 0.1968 0.4054 0.0052; 0.9926 0.4822 0.1915; 0.1844 0.7837 0.1763; 0.9904 0.6624 0.4724; 0.1491 0.9317 0.4288; 0.0226 0.5296 0.6993; 0.1502 0.7643 0.7260; 0.0039 0.6644 0.9581; 0.1527 0.9336 0.9341; 0.3361 0.0079 0.2039; 0.5027 0.2563 0.1890; 0.3719 0.1608 0.4291; 0.4856 0.4022 0.4485; 0.3285 0.9823 0.6970; 0.5217 0.2249 0.6727; 0.3213 0.1669 0.9422; 0.4852 0.4207 0.9107; 0.3771 0.5077 0.1927; 0.4918 0.7814 0.1857; 0.3129 0.7004 0.4494; 0.4960 0.9065 0.4261; 0.3509 0.5172 0.6732; 0.4937 0.7735 0.6724; 0.3528 0.6592 0.9451; 0.4929 0.9002 0.9361; 0.6621 0.0137 0.2051; 0.8380 0.2315 0.1765; 0.6798 0.2117 0.4152; 0.9014 0.3873 0.4817; 0.6645 0.9901 0.7369; 0.8329 0.1953 0.6743; 0.6770 0.1806 0.9346; 0.8605 0.3893 0.9412; 0.6741 0.4780 0.2729; 0.8131 0.7780 0.1937; 0.6040 0.6591 0.4288; 0.8491 0.9178 0.4257; 0.6632 0.4978 0.6359; 0.8358 0.7577 0.7603; 0.6528 0.6624 0.0076; 0.8470 0.9389 0.9489"}}, "notes_on_the_results": {"doubts": ["In PBEsol, the layered phase distorted past our own limit of 0.40 Å rms. It ended 0.41 Å rms from that lattice's sites.", "In LDA, the layered phase distorted past our own limit of 0.40 Å rms. It ended 0.46 Å rms from that lattice's sites."]}, "run_times": ["one phase's search with PET-MAD, and its r²SCAN+rVV10 relaxations in our DFT code, 2 runs (96 atoms): 278 to 316 s each on 8 vCPUs (AMD EPYC).", "one phase's r²SCAN+rVV10 relaxations in our DFT code as a clamped film, with starts and steps from PET-MAD (96 atoms): 697 s on 8 vCPUs (Intel Xeon).", "one route's r²SCAN+rVV10 relaxations and elastic bands in our DFT code, with starts and steps from PET-MAD (96 atoms): 2,755 s on 8 vCPUs (Intel Xeon).", "r²SCAN+rVV10 single points in our DFT code, with a search for lower electronic states and Bader charges (96 atoms): 664 s on 8 vCPUs (AMD EPYC).", "the phases, bands and saddle relaxed again in r²SCAN, in our DFT code, with steps from PET-MAD (96 atoms): 1,070 s on 8 vCPUs (Intel Xeon).", "r²SCAN single points in our DFT code, with a search for lower electronic states (96 atoms): 321 s on 8 vCPUs (AMD EPYC 9755).", "the phases, bands and saddle relaxed again in PBEsol, in our DFT code, with steps from PET-MAD (96 atoms): 894 s on 8 vCPUs (AMD EPYC).", "PBEsol single points in our DFT code, with a search for lower electronic states (96 atoms): 135 s on 8 vCPUs (Intel Xeon).", "the phases, bands and saddle relaxed again in LDA, in our DFT code, with steps from PET-MAD (96 atoms): 809 s on 8 vCPUs (Intel Xeon).", "LDA single points in our DFT code, with a search for lower electronic states (96 atoms): 75 s on 8 vCPUs (Intel Xeon).", "HSE06 single points in our DFT code, with a search for lower electronic states (96 atoms): 1,587 s on 16 vCPUs (Intel Xeon)."]}